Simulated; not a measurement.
{"formula": "CsGeCl3", "space_group": "R3m", "property": "relaxed structure and ground state", "method": {"name": "r²SCAN+rVV10", "program": "dft", "in_general": "The crystal is relaxed with density functional theory in a plane-wave PAW code, using r²SCAN+rVV10, with spin. That is r²SCAN, a meta-GGA functional, with the nonlocal rVV10 term for dispersion forces. DFT starts from a learned potential's guess (PET-MAD or PET-OMat) where that lies near the starting structure, and from the starting structure too where the guess goes far. A few collinear magnetic orders are tried wherever a moment survives, and the relaxation keeps the starting symmetry unless such an order lowers it. All this is at 0 K, for perfectly ordered crystals, without zero-point energy, spin–orbit coupling or a Hubbard U."}, "values": {"volume_Å3_per_atom": 30.77, "density_g_per_cm3": 3.37, "formation_energy_eV_per_atom": -1.599, "cohesive_energy_eV_per_atom": 3.35, "band_gap_eV": 1.99, "least_direct_gap_eV": 1.99, "magnetic_order": "none"}, "structure": {"cell": {"a": 7.573, "c": 9.294}, "sites": [["Cs", "3a", 0, 0, 0], ["Ge", "3a", 0, 0, 0.4859], ["Cl", "9b", 0.1534, 0.8466, 0.3485]], "relaxed_in": "r²SCAN+rVV10", "starting_structure": "a calculated one from the Materials Project", "before_relaxation": {"space_group": "R3m", "cell": {"a": 7.694, "c": 9.535}, "sites": [["Cs", "3a", 0, 0, 0], ["Ge", "3a", 0, 0, 0.4829], ["Cl", "9b", 0.1506, 0.8494, 0.351]]}}, "notes_on_the_results": {"notes": ["Relaxed CsGeCl₃: space group R3m, 5 atoms in the primitive cell, 30.77 Å³ per atom, 3.37 g/cm³", "Neighbours: Cs has 12 Cl (3 at 3.78, 6 at 3.79 and 3 at 3.81 Å) [CsCl₁₂ cuboctahedron]. Ge has 6 Cl (3 at 2.38 and 3 at 2.98 Å) [GeCl₃ trigonal pyramid]. Cl has 2 Ge at 2.38 and 2.98 Å (175° apart) and 4 Cs (1 at 3.78, 2 at 3.79 and 1 at 3.81 Å).", "Formation energy: −1.599 eV per atom, from bcc Cs (space group Im-3m), Ge (space group Fd-3m) and Cl₂ molecules.", "Magnetism: no moments survive from a start with parallel spins.", "Band gap (r²SCAN+rVV10): 1.99 eV, direct, at the zone-boundary point k = (0, 0, 1.5). Here k is in the reciprocal axes of the conventional cell."]}, "run_times": {"this_calculation": ["r²SCAN+rVV10 single point, 2 runs (5 atoms): 6 s (54 k-points, spin-polarised) and 8 s (256 k-points) on 4 vCPUs (AMD EPYC).", "r²SCAN+rVV10 relaxation (5 atoms, 54 k-points, 5 steps): 7 s on 4 vCPUs (AMD EPYC).", "r²SCAN+rVV10 single point with band energies, 2 runs (5 atoms, 54 k-points): 5 s (bands at 17 k-points) and 9 s (bands at 69 k-points) on 4 vCPUs (AMD EPYC).", "Together these used 2.3 vCPU-minutes."]}}